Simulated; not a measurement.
{"series": "Mg on Sc's site in different crystals", "what_changes": "the host, in order of its band gap", "about": "These values are gathered from the members' own records, and the series may have further members that aren't given here. A pair of members is compared in the methods that have both. The methods disagree on it if two put it in opposite orders, each by more than any stated margin, and it's otherwise too close to tell if one is within that margin. Signs are counted likewise. A percentage is null where the mean size is within the margin. Agreement between methods doesn't show that they're right.", "quantities": [{"quantity": "the donor level, at which it stops being positive, in eV below the conduction-band bottom", "methods_and_checks": ["Each member is one guest atom in a supercell at one k-point, corrected for the cell's size, and usually by a larger cell in r²SCAN, which in narrow gaps has four. With VASP its structures were searched for in PBEsol and relaxed in r²SCAN, with rVV10 where that is named. The hybrids HSE06 and DD-RSH-CAM, in our DFT code, start mainly from those and from each other's, and r²SCAN's levels are set against HSE06's band edges, so the three aren't independent. Spin–orbit coupling is left out. Where an element has several sites, members may be on different ones. A value that isn't settled is left out, and the members' own records have further doubts. On 104 measured levels r²SCAN was 14% of the gap off on average, which passed our mark. It missed on 3d metals on a site and in Ge. On 105 measured levels HSE06 was 13% of the gap off on average, which passed our mark. It missed on 3d metals on a site, on interstitials and in Ge. On 98 measured levels DD-RSH-CAM was 16% of the gap off on average, which passed our mark. It missed on 3d metals on a site, on interstitials, in Ge, on single acceptors, on interstitial hydrogen and on 3d metals. The tests of the method as it's run here weren't blind: the calculation, and our rules for which values count, were refined after results on those cases had been seen, though nothing was fitted to them. In earlier blind tests against measurement, all three passed our mark on hydrogen and missed it on single donors, and r²SCAN passed it on 3d metals and missed it on single acceptors. A level in the gap is never negative, so the tally of signs says nothing here."], "members": [{"member": "Sc2O3 (Ia-3)", "note": "It is (+1/−1) in HSE06 and DD-RSH-CAM. It isn't settled in r²SCAN.", "HSE06": 4.66, "DD-RSH-CAM": 5.36}, {"member": "ScAl7N8 (Cm)", "note": "None is counted, though there may be one, in r²SCAN and HSE06.", "DD-RSH-CAM": 5.18}]}, {"quantity": "the acceptor level, at which it turns negative, in eV above the valence-band top", "methods_and_checks": ["Each member is one guest atom in a supercell at one k-point, corrected for the cell's size, and usually by a larger cell in r²SCAN, which in narrow gaps has four. With VASP its structures were searched for in PBEsol and relaxed in r²SCAN, with rVV10 where that is named. The hybrids HSE06 and DD-RSH-CAM, in our DFT code, start mainly from those and from each other's, and r²SCAN's levels are set against HSE06's band edges, so the three aren't independent. Spin–orbit coupling is left out. Where an element has several sites, members may be on different ones. A value that isn't settled is left out, and the members' own records have further doubts. On 104 measured levels r²SCAN was 14% of the gap off on average, which passed our mark. It missed on 3d metals on a site and in Ge. On 105 measured levels HSE06 was 13% of the gap off on average, which passed our mark. It missed on 3d metals on a site, on interstitials and in Ge. On 98 measured levels DD-RSH-CAM was 16% of the gap off on average, which passed our mark. It missed on 3d metals on a site, on interstitials, in Ge, on single acceptors, on interstitial hydrogen and on 3d metals. The tests of the method as it's run here weren't blind: the calculation, and our rules for which values count, were refined after results on those cases had been seen, though nothing was fitted to them. In earlier blind tests against measurement, all three passed our mark on hydrogen and missed it on single donors, and r²SCAN passed it on 3d metals and missed it on single acceptors. A level in the gap is never negative, so the tally of signs says nothing here."], "members": [{"member": "Sc2O3 (Ia-3)", "note": "It is (+1/−1) in HSE06 and DD-RSH-CAM. It rests on a trapped carrier's orbital in r²SCAN.", "r²SCAN": 1.06, "HSE06": 1.05, "DD-RSH-CAM": 1.91}, {"member": "ScAl7N8 (Cm)", "note": "It rests on a trapped carrier's orbital in r²SCAN.", "r²SCAN": 1.21, "HSE06": 0.85, "DD-RSH-CAM": 1.44}], "agreement": {"margin": 0.05, "all methods": {"on_each_member's_sign": {"agree": 2, "disagree": 0}, "on_each_pair's_order": {"agree": 0, "disagree": 1}}, "HSE06 against r²SCAN": {"on_each_member's_sign": {"agree": 2, "disagree": 0}, "on_each_pair's_order": {"agree": 0, "disagree": 1}, "mean_difference": -0.185, "mean_absolute_difference_as_percent_of_the_mean_size": 16.3, "mean_absolute_difference_in_changes_between_members_as_percent_of_their_mean_size": 233.3}, "DD-RSH-CAM against r²SCAN": {"on_each_member's_sign": {"agree": 2, "disagree": 0}, "on_each_pair's_order": {"agree": 0, "disagree": 1}, "mean_difference": 0.54, "mean_absolute_difference_as_percent_of_the_mean_size": 47.6, "mean_absolute_difference_in_changes_between_members_as_percent_of_their_mean_size": 413.3}}}, {"quantity": "formation energy from the elements at 0 K, with the Fermi level in mid-gap, in eV", "methods_and_checks": ["The guest comes from its element at 0 K, and any atom that it replaces returns to its own, so no compound limits their chemical potentials. The Fermi level is in the middle of HSE06's gap, and each method has its own lowest charge there. The elements have r²SCAN's structures and magnetic orders in each method, but for weak moments and moves worth under 0.05 eV, and any change that r²SCAN found in a larger supercell is added in each. Unless it's noted otherwise, the r²SCAN and rev-vdW-DF2 values are VASP's, shifted by our DFT code's difference from it on single points in r²SCAN. The HSE06 value comes from the same code and supercells as its levels, with no dispersion forces. The rev-vdW-DF2 value comes from single points in VASP on r²SCAN's structures and spins, at each charge within 0.5 eV of the lowest in r²SCAN. HSE06's and rev-vdW-DF2's formation energies haven't been checked against measurements."], "members": [{"member": "Sc2O3 (Ia-3)", "note": "HSE06's value rests on elemental Sc, and a hybrid is poorly suited to a metal with partly filled d bands.", "r²SCAN": 3.22, "HSE06": 3.49, "rev-vdW-DF2": 2.93}, {"member": "ScAl7N8 (Cm)", "note": "HSE06's value rests on elemental Sc, and a hybrid is poorly suited to a metal with partly filled d bands.", "r²SCAN": 1.9, "HSE06": 2.04, "rev-vdW-DF2": 1.77}], "agreement": {"margin": 0.1, "all methods": {"on_each_member's_sign": {"agree": 2, "disagree": 0}, "on_each_pair's_order": {"agree": 1, "disagree": 0}}, "HSE06 against r²SCAN": {"on_each_member's_sign": {"agree": 2, "disagree": 0}, "on_each_pair's_order": {"agree": 1, "disagree": 0}, "mean_difference": 0.205, "mean_absolute_difference_as_percent_of_the_mean_size": 8.0, "mean_absolute_difference_in_changes_between_members_as_percent_of_their_mean_size": 9.8}, "rev-vdW-DF2 against r²SCAN": {"on_each_member's_sign": {"agree": 2, "disagree": 0}, "on_each_pair's_order": {"agree": 1, "disagree": 0}, "mean_difference": -0.21, "mean_absolute_difference_as_percent_of_the_mean_size": 8.2, "mean_absolute_difference_in_changes_between_members_as_percent_of_their_mean_size": 12.1}}}]}